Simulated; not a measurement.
{"formula": "Ba4ZnPu3O12", "space_group": "P-1", "property": "magnetic ground state among collinear orders", "method": {"name": "r²SCAN+U (U = 1 eV on Pu)", "program": "dft", "known_error": "Our tests don't give its error for the magnetic order of a compound of Np or Pu, and it can choose the wrong order, or give one to a crystal that really has none."}, "notes": ["The moments are spins alone, and a site's is that within a sphere whose radius is about 0.4 of its atom's shortest bond.", "A label such as Pu1 counts that element's sites, in the structure's order.", "The values with spin–orbit coupling rest on a further run, with no atom moved and the spins started along c. All the others leave it out. A small change in an actinide's spin doesn't show that the coupling matters little.", "The crystal's structure is within 0.1 Å of space group I4/m.", "The moments on plutonium are the spins alone, without the orbital moment, which opposes the spin and is usually as large or larger. The real moments on plutonium, and their order, may be quite different, or they may vanish.", "With a U, an order of the f orbitals can distort a crystal far more than it really does."], "caution": "Some of these results are doubtful; see the notes after them.", "structure": {"cell": {"a": 7.452, "b": 7.454, "c": 7.465, "alpha": 109.75, "beta": 109.38, "gamma": 109.21}, "sites": [["Ba", "1a", 0, 0, 0], ["Ba", "1e", 0.5, 0.5, 0], ["Ba", "1f", 0.5, 0, 0.5], ["Ba", "1g", 0, 0.5, 0.5], ["Zn", "1b", 0, 0, 0.5], ["Pu", "1c", 0, 0.5, 0], ["Pu", "1d", 0.5, 0, 0], ["Pu", "1h", 0.5, 0.5, 0.5], ["O", "2i", 0.0339, 0.2632, 0.7944], ["O", "2i", 0.2428, 0.2423, 0.4985], ["O", "2i", 0.2468, 0.5388, 0.2848], ["O", "2i", 0.2495, 0.7519, 0.0011], ["O", "2i", 0.2643, 0.965, 0.7289], ["O", "2i", 0.4576, 0.248, 0.2029]], "relaxed_in": "r²SCAN+U (U = 1 eV on Pu)", "starting_structure": "a calculated one from the Alexandria database"}, "values": {"magnetic_order": "ferrimagnetic", "kind_of_order_is_decided_in_this_method": true, "net_moment_μB_per_formula_unit": 4.0, "magnetisation_T": 0.15, "site_moments_μB": {"Pu1": 2.78, "Pu3": 3.53, "Pu2": -2.73, "O3": -0.05, "O1": -0.07, "O2": -0.03, "O5": 0.07}, "with_spin_orbit": {"sizes_of_spin_moments_μB": {"Pu": {"from": 2.54, "to": 3.34}}, "net_spin_moment_μB_per_formula_unit": 3.83}, "without_it_on_the_same_k_points": {"sizes_of_spin_moments_μB": {"Pu": {"from": 2.73, "to": 3.53}}, "net_spin_moment_μB_per_formula_unit": 4.0}, "list_of_orders": [{"order": "the ground state's order (spins opposed in all of the Pu2–Pu3 pairs at 4.30 Å, none of the Pu1–Pu3 pairs at 4.31 Å and all of the Pu1–Pu2 pairs at 4.32 Å)", "energy_meV_per_magnetic_atom": -11.4}, {"order": "spins opposed in none of the Pu2–Pu3 pairs at 4.30 Å, none of the Pu1–Pu3 pairs at 4.31 Å and all of the Pu1–Pu2 pairs at 4.32 Å", "energy_meV_per_magnetic_atom": -5.9}, {"order": "spins opposed in half of the Pu2–Pu3 pairs at 4.30 Å, none of the Pu1–Pu3 pairs at 4.31 Å and half of the Pu1–Pu2 pairs at 4.32 Å", "energy_meV_per_magnetic_atom": -5.4}, {"order": "spins opposed in all of the Pu2–Pu3 pairs at 4.30 Å, all of the Pu1–Pu3 pairs at 4.31 Å and all of the Pu1–Pu2 pairs at 4.32 Å", "energy_meV_per_magnetic_atom": -4.9}, {"order": "parallel spins", "energy_meV_per_magnetic_atom": 0}]}, "ground_state": {"method": "r²SCAN+U", "program": "dft", "energy_above_hull_meV_per_atom": 22}, "notes_on_the_results": {"notes": ["By their coarse meshes of k-points, the list's energies can be several meV off.", "The crystal's relaxation began in space group Im-3m with 20 atoms in the primitive cell, and didn't keep that symmetry.", "Spins are opposed in all of the Pu2–Pu3 pairs at 4.29 Å and in none of the Pu1–Pu3 pairs at 4.31 Å. The pairs that O bridges at over 140° are Pu–O–Pu at 4.29 Å (160°), all opposed; and Pu–O–Pu at 4.31 Å (163 to 179°), half opposed.", "This is the lowest state found from 20 collinear starts. The list's distances and energies, per Pu, are from rougher runs with fewer k-points, on the structure relaxed from parallel spins. With the two compared states relaxed and with the full k-points, this state lies 12.3 meV per Pu below parallel spins. The list leaves out further states, from −4.8 up.", "The electrons with a U may settle in several states, and this is the lowest that a search found in this cell. The orbitals with a U have less symmetry than the starting structure, and the atoms were free to follow. A run that starts from free atoms' orbitals, with high parallel spins, ends instead in a metal. That lies 38 meV per atom above the lowest state that a search of the orbitals finds, with both on a starting guess that a learned potential had relaxed and DFT hadn't."]}}